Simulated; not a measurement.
{"formula": "Ti3GeC2", "space_group": "P6_3/mmc", "property": "relaxed structure and ground state", "method": {"name": "PBE0", "program": "dft", "in_general": "The crystal is relaxed with density functional theory in a plane-wave PAW code, using PBE0, a hybrid functional with a quarter of exact exchange, with spin. DFT starts from a learned potential's guess (PET-MAD or PET-OMat) where that lies near the starting structure, and from the starting structure too where the guess goes far. A few collinear magnetic orders are tried wherever a moment survives, and the relaxation keeps the starting symmetry unless such an order lowers it. All this is at 0 K, for perfectly ordered crystals, without zero-point energy, spin–orbit coupling, a Hubbard U or long-range dispersion forces. Here r²SCAN relaxes each crystal first and searches its magnetic orders. PBE0 then relaxes it again on a coarser k-mesh, and its energy is corrected to the usual mesh by the change that r²SCAN shows between the two. In HSE06, where we tested it, that leaves an error of about 2 meV per atom in an insulator, and up to 20 in a metal. Where both functionals give a crystal no moments and a gap of over 0.15 eV, and r²SCAN shows that the coarser mesh displaces its structure, that is corrected in the same way."}, "notes": ["PBE0 began from r²SCAN's result, and ran on a coarser k-mesh. Its energy is corrected to the usual mesh by the change that r²SCAN shows between the two, which in a metal leaves it uncertain by 5 to 20 meV per atom."], "structure": {"cell": {"a": 3.068, "c": 17.765}, "sites": [["Ti", "2a", 0, 0, 0], ["Ti", "4f", "1/3", "2/3", 0.1324], ["Ge", "2b", 0, 0, 0.25], ["C", "4f", "1/3", "2/3", 0.5717]], "relaxed_in": "PBE0", "starting_structure": "a calculated one from the Materials Project", "before_relaxation": {"space_group": "P6_3/mmc", "cell": {"a": 3.092, "c": 17.814}, "sites": [["Ti", "2a", 0, 0, 0], ["Ti", "4f", "1/3", "2/3", 0.133], ["Ge", "2b", 0, 0, 0.25], ["C", "4f", "1/3", "2/3", 0.572]]}}, "values": {"volume_Å3_per_atom": 12.07, "density_g_per_cm3": 5.51, "band_gap_eV": 0.0, "magnetic_order": "none"}, "notes_on_the_results": {"notes": ["Relaxed Ti₃GeC₂: space group P6_3/mmc, 12 atoms in the primitive cell, 12.07 Å³ per atom, 5.51 g/cm³", "Neighbours: Ti1 has 6 C at 2.18 Å and 12 Ti (6 at 2.94 and 6 at 3.07 Å) [TiC₆ octahedron]. Ti2 has 3 C at 2.07 Å, 3 Ge at 2.74 Å and 9 Ti (3 at 2.94 and 6 at 3.07 Å). Ge has 6 Ti at 2.74 Å and 6 Ge at 3.07 Å [anticuboctahedron]. C has 6 Ti (3 at 2.07 and 3 at 2.18 Å) [CTi₆ octahedron, angles 88 to 95°].", "Formation energy: −0.964 eV per atom, from ω-Ti (space group P6/mmm; PBE0 puts this form 12 meV per atom lower than hcp Ti), Ge (space group Fd-3m) and graphite (space group P6_3/mmc).", "Magnetism: no moments. No lower state with moments came from a search in r²SCAN, or from a start with high spins in PBE0.", "r²SCAN had relaxed the crystal to 12.27 Å³ per atom.", "Band gap (PBE0): none, so it is a metal."]}, "run_times": {"this_calculation": ["r²SCAN single point, 7 runs (12 atoms): from 5 s (128 k-points) to 12 s (288 k-points, spin-polarised, light settings) on 4 vCPUs (Intel Xeon), summing to 64 s.", "r²SCAN relaxation (12 atoms, 432 k-points, 6 steps): 8 s on 16 vCPUs (AMD EPYC).", "PBE0 single point, 3 runs (12 atoms, 128 k-points): from 55 s to 3.7 min (spin-polarised) on 16 vCPUs (AMD EPYC), summing to 6.5 min.", "PBE0 relaxation (12 atoms, 128 k-points, 6 steps): 4.2 min on 16 vCPUs (Intel Xeon).", "Together these used 3.0 vCPU-hours."]}}